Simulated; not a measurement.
{"formula": "Mg2SiO4", "space_group": "Pnma", "property": "the gap, split-off energies, and Rashba and valley splittings of an insulator", "method": {"name": "a study of the band edges with spin–orbit coupling, starting from the crystal as relaxed in r²SCAN", "program": "dft", "settings": {"functional": "r2SCAN"}, "run_in": "r²SCAN with spin–orbit coupling", "as_run": ["The DFT code calculated the crystal again in r²SCAN with spin–orbit coupling, self-consistently and with no atom moved."], "in_general": "The DFT code finds the band edges self-consistently with spin–orbit coupling, on the ground state's structure. A Rashba or other linear coefficient is half the slope at which the spins' branches part, from where time reversal joins them. In r²SCAN, split-off energies lie typically 5% under the measurements in Carrier and Wei (arXiv:cond-mat/0403409). One giant Rashba splitting matches Sakano's photoemission (arXiv:1205.3005). The gaps are too narrow. The DFT code gives the levels and spins. Our own scripts take their differences and slopes, and take the crystal field out of a split-off energy by Hopfield's model."}, "notes": ["The DFT code calculated the crystal again in r²SCAN with spin–orbit coupling, self-consistently and with no atom moved.", "The crystal has an inversion, which with time reversal keeps every level twofold, so no band's spins are split."], "structure": {"cell": {"a": 10.183, "b": 5.974, "c": 4.752}, "sites": [["Mg", "4a", 0, 0, 0], ["Mg", "4c", 0.2233, 0.25, 0.4911], ["Si", "4c", 0.4062, 0.25, 0.9259], ["O", "4c", 0.0535, 0.25, 0.722], ["O", "4c", 0.4084, 0.25, 0.266], ["O", "8d", 0.163, 0.5326, 0.2765]], "relaxed_in": "r²SCAN", "starting_structure": "a measured one from the Crystallography Open Database"}, "values": {"band_gap_with_spin–orbit_coupling_in_r²SCAN_in_eV": 5.66, "split-off_energy_of_the_valence_edge_in_r²SCAN_in_eV": null, "spin_splitting_at_the_valence_edge_in_r²SCAN_in_meV": 0, "linear_coefficient_of_the_valence_edge's_spin_splitting_in_r²SCAN_in_eV_Å": 0, "share_of_Rashba's_pattern_in_the_valence_edge's_spins_in_r²SCAN_in_%": 0, "share_of_the_valence_edge's_spins_on_one_axis_in_r²SCAN_in_%": null, "overall_share_of_the_valence_edge's_spins_on_one_axis_in_r²SCAN_in_%": null, "split-off_energy_of_the_conduction_edge_in_r²SCAN_in_eV": null, "spin_splitting_at_the_conduction_edge_in_r²SCAN_in_meV": 0, "linear_coefficient_of_the_conduction_edge's_spin_splitting_in_r²SCAN_in_eV_Å": 0, "share_of_Rashba's_pattern_in_the_conduction_edge's_spins_in_r²SCAN_in_%": 0, "share_of_the_conduction_edge's_spins_on_one_axis_in_r²SCAN_in_%": null, "overall_share_of_the_conduction_edge's_spins_on_one_axis_in_r²SCAN_in_%": null, "valley_splitting_of_the_valence_edge_in_r²SCAN_in_meV": 0}, "notes_on_the_results": {"notes": ["Band gap with the coupling: 5.66 eV, direct, at Γ, against 5.66 eV without it.", "Without the coupling, neither edge is a threefold level that lies clear of the other bands, so no split-off energy is given."]}, "run_times": {"this_calculation": ["r²SCAN+SOC single point with band energies (28 atoms, 36 k-points, with a search for the band edges over many further k-points): 6.3 min on 16 vCPUs (Intel Xeon)."]}}